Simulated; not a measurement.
{"material": "amorphous Hf₈₀La₂₀ oxide", "family": "amorphous high-κ oxides", "design": {"base": "Hf", "second": "La", "second_percent": 20, "third": null, "third_percent": 0, "fourth": null, "fourth_percent": 0, "nitrogen": 0}, "nominal_atomic_percent": {"Hf": 27.59, "La": 6.9, "O": 65.52}, "method": "One cell of this glass, which learned potentials quenched from the melt and DFT then relaxed. One cell's values scatter about the glass's. Springs kept the hot anions from pairing. So fast a quench leaves more disorder than a real glass has, and the composition may really crystallise or unmix. VASP then calculated the cells in r²SCAN+rVV10 at one k-point, without spin. A cell counts as relaxed if no force is over 0.15 eV/Å. A learned potential proposes how the ions follow a strain or a field, and directions in which it slides are pinned. That can leave one cell's modulus a fifth too high. The moduli are Voigt's averages, an upper bound. Neighbours are counted within 1.32 times the cation's usual distance to its three nearest anions, and their means are over the cations. The mean bond length averages each kind of bond's median. The formation energy is from the elements' crystals and molecules, whose runs had their own cutoff and k-meshes, with no correction. The electrons' responses are plain r²SCAN's. The spectrum is of independent electrons on a finer mesh, with the empty bands raised by HSE06's shift. Tauc's line is fitted where α is 30,000 to 200,000 per cm, and no gap is given where it ends well below the cells' lowest transitions. The index is at 633 nm, from ε∞ in a finite field, with that spectrum's dispersion.", "check_against_measurements": {"summary": "Against measurements on dense films and bulk glasses of oxides and oxynitrides, this method's mean error, and its root-mean-square error in a change, were: density 1% low and 5% (45 cases); Young's modulus 18% low and 21% (29 cases); index 1% high and 3% (34 cases); dielectric constant κ 3% low and 37% (76 cases); Tauc gap 13% low and 23% (31 cases, and 1 with no value). Over amorphous materials of all sorts, they were 1% high and 2% for 50 bond lengths, and 1% high and 13% for 53 coordination numbers. No formation energy or thermal conductivity was compared.", "properties": {"density": {"bar": "met", "least_change_taken_as_resolved": "12%"}, "Young's modulus": {"bar": "missed, with an error in a change of 21% (23% among films), against a bar of 11% and 64% for predicting no change", "least_change_taken_as_resolved": "26%"}, "refractive index": {"bar": "missed, with an error in a change of 4.1% among films, against a bar of 3.5% and 19% for predicting no change", "least_change_taken_as_resolved": "7%"}, "dielectric constant κ": {"bar": "missed, with an error in a change of 37% (45% among films), against a bar of 15% and 90% for predicting no change", "least_change_taken_as_resolved": "57%"}, "Tauc gap": {"bar": "missed, with an error in a change of 23%, against a bar of 9% and 39% for predicting no change", "least_change_taken_as_resolved": "26%"}, "mean bond length": {"bar": "missed, with an error in a change of 2.7% among films, against a bar of 2% and 22% for predicting no change", "least_change_taken_as_resolved": "4%"}, "mean coordination number": {"bar": "missed, with an error in a change of 13% (15% among films), against a bar of 10% and 69% for predicting no change", "least_change_taken_as_resolved": "17%"}}}, "atoms_in_the_cell": {"Hf": 27, "La": 6, "O": 63}, "density_g_per_cm3": 8.62, "youngs_modulus_gpa": 122.338, "mean_coordination": 6.424, "mean_bond_length_angstrom": 2.187, "formation_energy_ev_per_atom": -3.744, "static_dielectric_constant": 19.622, "refractive_index": 2.059, "tauc_gap_ev": 5.525, "bulk_modulus_gpa": 123.145, "shear_modulus_gpa": 45.839, "electronic_dielectric_constant": 4.118, "hse06_gap_between_levels_at_gamma_ev": 5.347, "failures": [], "structure_from_the_learned_potential": {"cubic_cell_side_angstrom": 10.895, "positions_angstrom": {"Hf": [[8.467, 5.09, 10.558], [9.128, 9.626, 8.801], [5.774, 4.768, 8.528], [3.802, 4.804, 3.937], [9.02, 0.799, 6.106], [3.157, 1.442, 2.141], [8.27, 6.487, 7.275], [0.521, 2.577, 3.729], [8.081, 2.131, 9.041], [3.687, 1.42, 5.383], [7.787, 0.257, 2.846], [6.553, 6.176, 2.393], [3.372, 8.904, 9.117], [6.727, 3.595, 5.482], [6.083, 9.615, 7.328], [6.15, 7.552, 10.227], [0.771, 3.723, 0.018], [6.586, 3.089, 2.272], [2.347, 4.217, 7.29], [2.93, 6.963, 1.321], [9.776, 1.466, 0.733], [3.841, 7.145, 6.342], [8.523, 8.258, 4.75], [5.37, 10.89, 0.175], [4.039, 4.074, 0.251], [5.013, 1.608, 8.225], [10.185, 3.89, 6.556]], "La": [[1.15, 9.98, 0.539], [0.72, 6.412, 4.669], [0.556, 6.865, 9.097], [4.638, 8.867, 3.551], [1.187, 9.983, 4.35], [1.075, 1.146, 8.096]], "O": [[5.036, 5.75, 10.289], [2.349, 5.731, 2.836], [9.123, 6.422, 5.46], [10.71, 2.963, 1.884], [6.448, 2.87, 7.551], [10.429, 8.999, 10.132], [6.645, 5.275, 6.657], [6.331, 1.251, 9.819], [8.158, 10.341, 4.701], [9.703, 2.137, 7.694], [6.891, 1.865, 3.838], [3.911, 0.302, 3.695], [9.534, 10.768, 1.959], [7.699, 4.59, 1.462], [6.28, 10.295, 1.887], [1.037, 2.905, 6.344], [4.794, 8.946, 10.733], [1.391, 3.697, 9.013], [7.257, 6.221, 9.077], [4.959, 4.573, 2.073], [5.04, 2.125, 1.29], [7.107, 3.784, 9.817], [2.588, 2.753, 3.826], [7.567, 8.381, 6.556], [2.468, 7.72, 7.769], [10.393, 8.419, 4.147], [4.81, 6.435, 4.403], [1.34, 0.71, 2.54], [4.034, 5.357, 7.624], [10.446, 1.102, 4.647], [4.7, 10.546, 8.76], [2.393, 5.291, 0.116], [5.212, 0.596, 6.41], [9.203, 4.87, 8.064], [2.245, 7.956, 10.553], [6.86, 4.616, 3.783], [5.079, 7.927, 8.203], [7.175, 7.787, 3.411], [10.667, 4.233, 4.516], [4.888, 7.196, 1.75], [7.632, 0.245, 7.565], [8.558, 2.856, 5.674], [10.47, 5.456, 10.788], [0.634, 1.518, 10.619], [4.762, 3.269, 5.046], [0.67, 5.448, 7.009], [3.454, 0.135, 0.658], [2.349, 8.603, 2.296], [9.612, 7.737, 8.074], [7.204, 9.069, 9.273], [4.476, 3.277, 9.394], [10.196, 10.441, 7.166], [7.493, 6.892, 0.672], [2.162, 0.334, 5.97], [2.493, 2.99, 0.988], [1.995, 10.288, 9.205], [3.335, 2.324, 7.311], [2.716, 5.319, 5.523], [2.527, 8.04, 5.048], [7.851, 1.785, 1.435], [4.973, 8.821, 5.831], [9.001, 0.533, 9.936], [9.434, 3.149, 10.381]]}}, "structure_relaxed_by_dft": {"cubic_cell_side_angstrom": 10.867, "positions_angstrom": {"Hf": [[8.466, 5.08, 10.57], [8.955, 9.64, 8.824], [5.647, 4.77, 8.566], [3.799, 4.798, 3.84], [8.931, 0.815, 6.089], [3.262, 1.388, 2.079], [8.14, 6.464, 7.37], [0.528, 2.533, 3.711], [8.004, 2.189, 9.052], [3.646, 1.465, 5.334], [7.779, 0.197, 2.828], [6.68, 6.136, 2.506], [3.34, 8.806, 8.935], [6.671, 3.591, 5.54], [5.988, 9.643, 7.163], [6.135, 7.454, 10.459], [0.789, 3.703, 0.014], [6.645, 3.087, 2.359], [2.302, 4.218, 7.238], [3.117, 6.957, 1.047], [9.753, 1.427, 0.722], [3.874, 7.124, 6.214], [8.557, 8.272, 4.88], [5.56, 10.55, 10.814], [4.072, 3.99, 0.344], [4.924, 1.591, 8.247], [10.12, 3.922, 6.534]], "La": [[1.302, 9.99, 0.449], [0.752, 6.362, 4.54], [0.49, 6.789, 9.012], [4.642, 8.848, 3.389], [1.24, 9.955, 4.261], [0.976, 1.105, 8.045]], "O": [[4.855, 5.766, 10.342], [2.487, 5.814, 2.709], [9.119, 6.426, 5.621], [10.71, 2.934, 1.864], [6.357, 2.872, 7.586], [10.518, 9.309, 9.936], [6.554, 5.28, 6.712], [6.24, 1.288, 9.835], [8.078, 10.299, 4.738], [9.618, 2.15, 7.684], [6.91, 1.799, 3.888], [3.902, 0.279, 3.696], [9.538, 10.707, 1.964], [7.79, 4.546, 1.539], [6.316, 10.173, 1.817], [0.984, 2.906, 6.287], [4.531, 8.689, 10.653], [1.294, 3.743, 8.931], [7.062, 6.219, 9.14], [5.068, 4.671, 2.119], [5.01, 2.327, 1.424], [7.011, 3.816, 9.871], [2.596, 2.767, 3.78], [7.653, 8.458, 6.763], [2.4, 7.689, 7.578], [10.4, 8.394, 4.227], [4.879, 6.393, 4.361], [1.389, 0.704, 2.484], [3.963, 5.366, 7.609], [10.363, 1.088, 4.631], [4.769, 10.441, 8.706], [2.37, 5.209, 0.141], [5.147, 0.625, 6.395], [9.118, 4.854, 8.118], [2.147, 7.857, 10.345], [6.966, 4.596, 3.87], [5.043, 7.943, 7.988], [7.294, 7.763, 3.498], [10.616, 4.211, 4.467], [5.143, 7.217, 1.645], [7.536, 0.253, 7.578], [8.5, 2.873, 5.694], [10.462, 5.438, 10.775], [0.616, 1.499, 10.526], [4.768, 3.26, 4.971], [0.631, 5.465, 6.919], [3.689, 0.118, 0.624], [2.506, 8.545, 2.104], [9.279, 7.602, 8.572], [7.014, 9.217, 9.763], [4.39, 3.259, 9.404], [10.049, 10.375, 7.164], [7.623, 6.818, 0.752], [2.1, 0.378, 5.895], [2.491, 2.906, 0.948], [2.18, 10.369, 9.107], [3.307, 2.362, 7.252], [2.725, 5.315, 5.458], [2.585, 8.038, 4.903], [7.848, 1.753, 1.482], [5.049, 8.81, 5.635], [8.852, 0.57, 9.936], [9.365, 3.136, 10.388]]}}, "run_times": ["melt and quench on the learned potential PET-MAD-S 1.6 (with VASP's single points, to correct its pressure), 6 runs (96 to 104 atoms): 5,005 to 9,698 s each on 4 vCPUs (AMD EPYC).", "r²SCAN+rVV10 relaxation in VASP, 6 runs (96 to 104 atoms): 592 to 2,139 s each on 16 vCPUs (AMD EPYC).", "r²SCAN response to a field in VASP, 4 runs (96 to 104 atoms): 1,315 to 3,222 s each on 16 vCPUs (AMD EPYC, Intel Xeon).", "r²SCAN+rVV10 force constants in VASP, 4 runs (96 to 104 atoms): 790 to 1,289 s each on 16 vCPUs (AMD EPYC, Intel Xeon).", "r²SCAN+rVV10 elastic constants in VASP, 6 runs (96 to 104 atoms): 1,539 to 2,116 s each on 16 vCPUs (AMD EPYC, Intel Xeon).", "HSE06 levels in VASP, 4 runs (96 to 104 atoms): 233 to 362 s each on 16 vCPUs (AMD EPYC, Intel Xeon).", "r²SCAN optical spectrum in VASP, 4 runs (96 to 104 atoms): 646 to 1,084 s each on 16 vCPUs (AMD EPYC, Intel Xeon)."]}